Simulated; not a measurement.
{"material": "amorphous SiO₂/largely crystalline HfO₂ with an oxide layer of 75% Zr and 25% Ti", "family": "dipole layers between amorphous silica and largely crystalline hafnia", "design": {"dopant": "Zr", "codopant": "Ti", "share": 25}, "added_cations_1e14_per_cm2": {"Ti": 1.81, "Zr": 5.44}, "method": "Learned potentials made this structure. NEP89 quenched the two films, and PET-MAD relaxed them, and then, with every mass set to 25 u, melted the middle of the stack at 5000 K, held it at 3200 K for 4.5 ps, cooled it to 1400 K in 9 ps and then to 100 K, and relaxed it. r²SCAN at 500 eV (PAW, Γ point, dipole correction) then relaxed it for up to 12 steps, towards 0.12 eV/Å. Atoms tagged 0 stayed where the potentials put them, and those tagged 2 moved as one body. The undoped stacks' and crystalline oxides' values were calculated beforehand in the DFT code, with the same PAW files. A threshold shift is the vacuum step of a blank, which is the same stack with a layer of HfO₂, less this stack's.", "check_against_measurements": "This method missed its check: for six elements, differences between mean shifts were 0.32 V off, where 0.25 was allowed and predicting no change gives 0.44. That supports a large change's direction, and not its size. The other quantities are unchecked. Measured with Ti alone, in other stacks: about +0.25 V for 1 nm of its oxide (Maeng et al., Applied Physics Letters 96, 082905, 2010). No measured shift was compared for Zr.", "limits": "There is no silicon channel, gate metal or fixed charge, and the layer was put at the interface by hand. The potentials have no explicit long-range electrostatics. PET-MAD's energies favour large dipoles more than r²SCAN's do, so it probably exaggerates differences between layers. The slab's free faces can set its gap. The melt's height is fixed by an assumed volume for each oxide, which the added thickness mostly repeats.", "note": "This is one small glass. Its step scatters from glass to glass by 0.6 to 1.2 V, depending on the layer, so only the mean of many is a prediction. A state's shares are as the DFT code divides it among the atoms, and another division would give other shares.", "zero_of_the_shifts": "The blank only adds HfO₂ to HfO₂, which should shift nothing, yet its vacuum step lies 0.26 ± 0.05 V from that of the stack with no layer, for an unknown cause. So the zero of these shifts is unsure by about that much, and those from the blank were mostly more negative than the measured ones. This layer's mean shift is negative from the blank and positive from the stack with no layer, so the calculation doesn't show which way it moves a threshold.", "threshold_shift_of_all_cells_V": {"mean": -0.047, "standard_error": 0.061, "cells": 127, "mean_from_the_stack_with_no_layer": 0.218}, "r2SCAN": {"vacuum_step_hafnia_less_silica_eV": -0.922, "slab_gap_eV": 3.27, "highest_filled_state_shares": {"O": 0.95, "Si": 0.0, "Hf": 0.05, "Zr": 0.0, "Ti": 0.0}, "lowest_empty_state_shares": {"O": 0.2, "Si": 0.02, "Hf": 0.0, "Zr": 0.01, "Ti": 0.77}, "threshold_shift_V": -0.919, "largest_force_left_eV_per_angstrom": 0.1, "dopants": {"Ti": {"effective_coordination_number": 3.9, "oxygen_bond_angstrom": 1.824, "share_of_its_oxygens_on_Si": 0.62, "share_of_its_oxygens_on_Hf": 0.0}, "Zr": {"effective_coordination_number": 5.12, "oxygen_bond_angstrom": 2.097, "share_of_its_oxygens_on_Si": 0.42, "share_of_its_oxygens_on_Hf": 0.46}}, "Si_O_Si_bridges": 39, "oxygens_on_one_Si": 18, "O_O_bonds": 0}, "structure_from_the_learned_potentials": {"cell_angstrom": [10.5, 10.5, 29.0], "elements": "O Si O Si O O Si Si O Si O Si O O O O Si O O O O Si Si O O O Si O O O O O Si O O O O Si O O O O Si O O Si Si Si O O O Si O O Si O O O O O O Si Si O O O O O Si Si Si Si O Hf O O Hf O O O Hf Hf O O O Hf O Hf O Hf O O Hf O O O O Hf O O O O O Hf Hf O O Hf Hf O O Hf Hf O Hf O O Hf O O O O O O O O Hf O Hf O Hf O O O O O O Hf O O O Hf Hf Hf O Zr O O O Zr Ti O Zr O Zr Ti O O Zr O Zr O O O O O O O", "tags": "001110000111110001010111100110010101011101101011111100110110000000000011112222222112121111212222121111112121222222222121111222211122121211112111111111111111111111111111", "positions_angstrom": [[10.264, 2.8, 5.342], [2.263, 7.018, 6.886], [5.822, 8.188, 12.5], [6.947, 1.154, 14.636], [1.391, 8.4, 10.45], [3.798, 2.827, 8.131], [10.419, 5.594, 7.381], [8.931, 3.667, 5.85], [3.517, 6.931, 5.883], [2.474, 0.892, 10.994], [5.385, 1.846, 9.853], [4.141, 2.894, 9.707], [6.739, 4.932, 12.036], [6.261, 10.02, 10.638], [2.628, 7.058, 8.466], [5.298, 7.05, 7.707], [6.586, 6.3, 8.299], [0.065, 1.357, 14.148], [7.691, 7.498, 8.364], [6.838, 5.496, 9.688], [1.378, 5.684, 6.703], [1.396, 1.978, 13.484], [4.72, 1.167, 16.65], [9.211, 2.333, 9.826], [0.895, 0.434, 10.683], [4.754, 1.205, 6.189], [3.985, 2.627, 6.526], [0.622, 3.03, 12.404], [2.369, 2.756, 14.515], [5.816, 10.239, 8.16], [1.142, 0.468, 5.972], [2.379, 0.985, 12.612], [9.658, 3.0, 8.412], [7.962, 0.248, 15.54], [2.437, 2.69, 5.978], [6.53, 4.725, 14.902], [10.167, 6.987, 8.158], [5.149, 4.605, 11.954], [1.586, 5.914, 10.843], [3.659, 10.477, 10.256], [7.506, 3.908, 5.064], [9.486, 9.056, 9.717], [5.222, 0.237, 9.665], [3.308, 9.922, 7.282], [8.111, 3.062, 16.46], [5.055, 7.336, 6.119], [0.528, 9.585, 9.825], [9.053, 7.563, 9.228], [4.599, 4.27, 10.438], [9.216, 4.632, 14.589], [8.816, 6.711, 10.634], [4.34, 7.512, 12.382], [1.452, 8.335, 6.378], [1.031, 9.946, 8.378], [2.369, 7.153, 10.104], [2.783, 2.383, 10.438], [5.306, 8.948, 5.896], [3.786, 7.518, 10.833], [8.485, 0.369, 12.043], [5.923, 6.235, 5.254], [10.247, 4.506, 8.564], [1.723, 9.815, 6.956], [6.281, 4.722, 5.825], [6.855, 5.044, 7.314], [4.933, 3.802, 5.897], [8.547, 2.899, 7.233], [9.44, 5.187, 6.16], [0.447, 2.175, 7.826], [0.943, 2.064, 6.257], [4.836, 10.209, 6.854], [7.878, 3.82, 15.024], [7.872, 5.376, 10.95], [0.864, 7.619, 19.412], [0.917, 8.655, 17.546], [0.671, 6.361, 23.873], [0.666, 8.802, 23.934], [9.42, 2.415, 23.511], [2.417, 6.41, 21.914], [4.166, 6.36, 23.871], [2.418, 1.162, 21.93], [2.417, 7.656, 23.503], [4.313, 3.84, 18.616], [7.804, 7.903, 15.477], [9.417, 9.135, 22.121], [2.446, 4.831, 18.396], [5.92, 2.414, 23.512], [8.982, 0.333, 17.951], [5.775, 1.198, 19.819], [9.395, 8.066, 17.787], [2.51, 6.4, 19.761], [5.914, 6.414, 21.913], [4.665, 7.754, 15.873], [0.67, 4.997, 22.396], [2.418, 3.88, 22.114], [7.668, 8.803, 23.936], [0.668, 3.559, 23.93], [6.241, 2.982, 18.93], [9.418, 7.658, 23.504], [4.261, 10.381, 20.336], [7.764, 7.785, 19.964], [7.611, 0.369, 20.27], [5.561, 0.377, 17.913], [0.993, 2.208, 19.627], [9.478, 6.752, 19.739], [4.168, 10.249, 22.412], [0.573, 10.358, 20.318], [9.42, 6.41, 21.917], [0.575, 3.849, 18.609], [7.669, 10.25, 22.414], [5.919, 3.885, 22.117], [7.669, 1.117, 23.889], [2.418, 2.412, 23.512], [0.668, 10.249, 22.413], [9.422, 3.88, 22.112], [7.671, 4.997, 22.393], [0.671, 1.115, 23.889], [4.166, 8.801, 23.932], [9.487, 1.088, 19.767], [4.169, 1.115, 23.888], [3.91, 10.373, 16.175], [4.244, 5.193, 20.279], [6.274, 8.18, 17.826], [9.108, 2.954, 19.154], [5.919, 9.139, 22.124], [7.672, 3.56, 23.927], [5.918, 1.166, 21.93], [5.917, 7.657, 23.503], [7.779, 2.461, 13.962], [7.901, 9.189, 17.122], [0.405, 10.129, 16.352], [4.168, 4.996, 22.395], [2.417, 9.135, 22.121], [7.608, 5.264, 20.099], [9.419, 1.161, 21.931], [7.95, 5.738, 16.757], [7.666, 6.362, 23.867], [9.671, 5.309, 18.345], [2.412, 0.776, 19.831], [0.727, 5.221, 20.335], [5.746, 5.42, 18.027], [4.167, 3.558, 23.928], [7.806, 4.227, 18.246], [4.243, 8.915, 17.59], [6.07, 6.781, 19.747], [0.416, 2.762, 16.942], [9.378, 6.58, 15.331], [3.969, 2.506, 17.139], [10.022, 6.714, 13.351], [3.249, 7.957, 13.498], [9.899, 1.294, 16.154], [6.939, 9.727, 12.234], [9.063, 4.362, 11.473], [6.09, 6.295, 16.136], [3.945, 5.3, 15.558], [2.78, 6.998, 15.207], [3.408, 4.196, 14.187], [6.231, 0.292, 13.46], [4.452, 5.886, 12.671], [0.406, 5.322, 12.376], [5.758, 1.734, 15.534], [9.283, 2.15, 11.805], [4.593, 3.455, 12.948], [2.442, 9.898, 18.369], [4.181, 7.64, 19.406], [0.716, 7.25, 15.841], [1.992, 5.333, 13.791], [3.896, 2.31, 19.814], [2.654, 7.633, 17.227]]}, "structure_after_r2SCAN": {"cell_angstrom": [10.5, 10.5, 29.0], "elements": "O Si O Si O O Si Si O Si O Si O O O O Si O O O O Si Si O O O Si O O O O O Si O O O O Si O O O O Si O O Si Si Si O O O Si O O Si O O O O O O Si Si O O O O O Si Si Si Si O Hf O O Hf O O O Hf Hf O O O Hf O Hf O Hf O O Hf O O O O Hf O O O O O Hf Hf O O Hf Hf O O Hf Hf O Hf O O Hf O O O O O O O O Hf O Hf O Hf O O O O O O Hf O O O Hf Hf Hf O Zr O O O Zr Ti O Zr O Zr Ti O O Zr O Zr O O O O O O O", "tags": "001110000111110001010111100110010101011101101011111100110110000000000011112222222112121111212222121111112121222222222121111222211122121211112111111111111111111111111111", "positions_angstrom": [[10.264, 2.8, 5.342], [2.263, 7.018, 6.886], [6.089, 8.171, 12.296], [7.308, 1.191, 14.281], [1.502, 8.409, 10.454], [3.798, 2.827, 8.131], [10.419, 5.594, 7.381], [8.931, 3.667, 5.85], [3.517, 6.931, 5.883], [2.602, 0.804, 10.912], [5.452, 1.845, 9.836], [4.198, 2.872, 9.683], [6.92, 4.62, 11.876], [6.491, 10.059, 10.515], [2.628, 7.058, 8.466], [5.298, 7.05, 7.707], [6.586, 6.3, 8.299], [0.203, 1.291, 13.745], [7.691, 7.498, 8.364], [6.903, 5.488, 9.673], [1.378, 5.684, 6.703], [1.631, 1.914, 13.289], [5.151, 1.142, 16.227], [9.225, 2.319, 9.806], [0.98, 0.42, 10.67], [4.754, 1.205, 6.189], [3.985, 2.627, 6.526], [0.94, 3.029, 12.249], [2.531, 2.551, 14.455], [5.816, 10.239, 8.16], [1.142, 0.468, 5.972], [2.612, 0.865, 12.52], [9.658, 3.0, 8.412], [8.31, 0.259, 15.165], [2.437, 2.69, 5.978], [6.972, 4.734, 14.511], [10.167, 6.987, 8.158], [5.3, 4.547, 11.855], [1.757, 5.907, 10.852], [3.792, 10.401, 10.208], [7.506, 3.908, 5.064], [9.539, 9.024, 9.742], [5.333, 0.236, 9.657], [3.308, 9.922, 7.282], [8.566, 3.06, 16.022], [5.055, 7.336, 6.119], [0.578, 9.554, 9.838], [9.06, 7.556, 9.225], [4.636, 4.262, 10.379], [9.677, 4.68, 14.231], [8.85, 6.696, 10.615], [4.607, 7.514, 12.181], [1.452, 8.335, 6.378], [1.031, 9.946, 8.378], [2.476, 7.156, 10.098], [2.86, 2.306, 10.387], [5.306, 8.948, 5.896], [3.964, 7.51, 10.674], [8.774, 0.258, 11.941], [5.923, 6.235, 5.254], [10.247, 4.506, 8.564], [1.723, 9.815, 6.956], [6.281, 4.722, 5.825], [6.855, 5.044, 7.314], [4.933, 3.802, 5.897], [8.547, 2.899, 7.233], [9.44, 5.187, 6.16], [0.447, 2.175, 7.826], [0.943, 2.064, 6.257], [4.836, 10.209, 6.854], [8.33, 3.86, 14.62], [8.022, 5.277, 10.874], [1.248, 7.669, 18.983], [1.362, 8.707, 17.149], [1.164, 6.369, 23.35], [1.159, 8.811, 23.411], [9.914, 2.423, 22.988], [2.91, 6.418, 21.391], [4.659, 6.368, 23.348], [2.911, 1.171, 21.407], [2.91, 7.664, 22.98], [4.762, 3.871, 18.126], [8.114, 7.92, 15.09], [9.91, 9.143, 21.598], [2.898, 4.828, 17.879], [6.413, 2.423, 22.989], [9.436, 0.296, 17.52], [6.27, 1.228, 19.328], [9.814, 8.063, 17.129], [2.976, 6.462, 19.185], [6.407, 6.422, 21.39], [5.011, 7.707, 15.514], [1.163, 5.005, 21.873], [2.911, 3.889, 21.591], [8.162, 8.811, 23.413], [1.161, 3.567, 23.407], [6.701, 2.987, 18.385], [9.911, 7.667, 22.981], [4.758, 10.415, 19.8], [8.271, 7.802, 19.41], [8.102, 0.383, 19.768], [6.084, 0.366, 17.434], [1.477, 2.248, 19.148], [9.947, 6.709, 19.258], [4.661, 10.257, 21.889], [1.072, 10.386, 19.78], [9.914, 6.419, 21.394], [1.045, 3.876, 18.114], [8.162, 10.259, 21.891], [6.412, 3.893, 21.594], [8.162, 1.125, 23.366], [2.912, 2.42, 22.989], [1.161, 10.257, 21.89], [9.915, 3.889, 21.589], [8.164, 5.005, 21.87], [1.164, 1.124, 23.366], [4.659, 8.809, 23.409], [9.988, 1.123, 19.306], [4.662, 1.123, 23.364], [4.424, 10.318, 15.72], [4.674, 5.203, 19.755], [6.667, 8.152, 17.416], [9.583, 2.991, 18.708], [6.412, 9.147, 21.601], [8.165, 3.568, 23.404], [6.412, 1.175, 21.407], [6.41, 7.665, 22.98], [8.161, 2.477, 13.564], [8.235, 9.217, 16.713], [0.962, 10.223, 15.951], [4.661, 5.005, 21.872], [2.91, 9.144, 21.598], [8.126, 5.279, 19.608], [9.912, 1.17, 21.408], [8.31, 5.748, 16.377], [8.159, 6.37, 23.344], [10.18, 5.35, 17.747], [2.917, 0.848, 19.326], [1.186, 5.244, 19.805], [6.18, 5.436, 17.612], [4.66, 3.566, 23.405], [8.256, 4.219, 17.797], [4.674, 8.91, 17.206], [6.538, 6.812, 19.265], [0.802, 2.775, 16.484], [9.778, 6.698, 15.193], [4.3, 2.416, 16.739], [10.392, 6.858, 13.235], [3.498, 7.947, 13.278], [10.286, 1.264, 15.812], [7.231, 9.685, 12.061], [9.307, 4.379, 11.404], [6.463, 6.292, 15.711], [4.378, 5.196, 15.407], [3.158, 6.9, 14.936], [3.62, 3.979, 14.237], [6.48, 0.325, 13.195], [4.802, 5.924, 12.519], [0.58, 5.286, 12.379], [6.17, 1.86, 15.183], [9.571, 2.063, 11.768], [4.698, 3.43, 12.864], [2.937, 9.925, 17.9], [4.675, 7.69, 19.068], [1.213, 7.321, 15.544], [2.322, 5.205, 13.759], [4.414, 2.366, 19.373], [3.094, 7.535, 17.054]]}, "run_times": ["melt and quench of 2 cells with the learned potential PET-MAD, 64 runs (168 atoms): 2,771 to 4,837 s each on 4 vCPUs (AMD EPYC, Intel Xeon).", "r²SCAN relaxation, 128 runs (168 atoms): 106 to 725 s each on 16 vCPUs (AMD EPYC, Intel Xeon).", "HSE06 single point, 4 runs (168 atoms): 511 to 561 s each on 16 vCPUs (AMD EPYC)."]}